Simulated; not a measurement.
{"formula": "RuO(PO4)", "space_group": "C2/c", "property": "relaxed structure and formation energy", "method": {"name": "r²SCAN", "program": "dft", "known_error": "On oxides and halides in our tests, it missed measured formation enthalpies by 0.07 eV per atom and volumes by 1% on average. Its competing phases and elements may have used any of our builds. Put on one zero, their energies agreed within 0.13 meV per atom in nine of ten, but about one magnetic run in fifty ended in another state."}, "notes": ["The hull is built from a list of measured and predicted phases of these elements, in the same method. Most of those were relaxed by a learned potential and then loosely by DFT, which in a few left the potential's cell as it was.", "In our tests the cohesive energies of 22 transition metals missed by 0.4 eV per atom on average, and a compound carries its elements' errors in proportion.", "A label such as O1 counts that element's sites, in the structure's order.", "The formation energy is relative to hcp Ru, black P (measured enthalpies usually start from red P or else from white P, which lies higher) and O₂ molecules.", "Its gap is called direct or indirect in the zone of the magnetic cell, which is twice as large as the crystal's primitive cell and folds its bands.", "The calculation leaves out spin–orbit coupling, which is strong on Ru, and can change or remove the moments, and with them the order and any gap.", "r²SCAN can choose the wrong magnetic order, or give one to a crystal that really has none."], "caution": "Some of these results are doubtful; see the notes after them.", "structure": {"cell": {"a": 7.287, "b": 7.187, "c": 7.175, "beta": 119.74}, "sites": [["Ru", "4a", 0, 0, 0], ["P", "4e", 0, 0.3809, 0.25], ["O", "4e", 0, 0.9371, 0.25], ["O", "8f", -0.0084, 0.2623, 0.0668], ["O", "8f", 0.1903, 0.5114, 0.3423]], "relaxed_in": "r²SCAN", "before_relaxation": {"source": "a calculated one from the Alexandria database", "space_group": "C2/c", "cell": {"a": 7.273, "b": 7.58, "c": 7.214, "beta": 118.86}, "sites": [["Ru", "4a", 0, 0, 0], ["P", "4e", 0, 0.366, 0.25], ["O", "4e", 0, 0.9475, 0.25], ["O", "8f", 0.012, 0.2557, 0.0749], ["O", "8f", 0.1889, 0.4928, 0.3531]]}}, "values": {"formation_energy_eV_per_atom": -1.658, "energy_above_hull_meV_per_atom": 7, "cohesive_energy_eV_per_atom": 5.07, "band_gap_eV": 0.57, "gap_is_direct": true, "least_direct_gap_eV": 0.57, "density_g_per_cm3": 4.32, "volume_Å3_per_atom": 11.65, "magnetic_order": "antiferromagnetic", "kind_of_order_is_decided_in_this_method": true, "net_moment_μB_per_formula_unit": 0.0, "dimensions_of_bonding": 3, "is_polar": false, "nearest_neighbours_Å": {"P–O": 1.53, "Ru–O": 1.85}, "neighbours": {"Ru": "6 O (2 at 1.85, 2 at 1.95 and 2 at 1.96 Å) [RuO₆ octahedron]", "P": "4 O (2 at 1.53 and 2 at 1.54 Å)", "O1": "2 Ru at 1.85 Å (152° apart)", "O2": "1 P at 1.54 Å and 1 Ru at 1.95 Å (P–O–Ru 139°)", "O3": "1 P at 1.53 Å and 1 Ru at 1.96 Å (P–O–Ru 140°)"}, "shortest_distances_of_other_pairs_Å": {"Ru–Ru": 3.59}, "lowest_mixture_of_other_formulas": [{"formula": "RuP2O7", "space_group": "P-1", "share_of_atoms": 0.714, "formation_energy_eV_per_atom": -1.935, "structure_is_from": "OQMD"}, {"formula": "Ru2O5", "space_group": "C2/c", "share_of_atoms": 0.25, "formation_energy_eV_per_atom": -1.031, "structure_is_from": "Alexandria"}, {"formula": "O2", "space_group": "C2/m", "share_of_atoms": 0.036, "formation_energy_eV_per_atom": -0.028, "structure_is_from": "the Materials Project"}], "energy_above_that_mixture_meV_per_atom": -18}, "notes_on_the_results": {"notes": ["DFT reaches this structure both by itself and after a learned potential has taken the relaxation's first steps. No distortion of lower symmetry was looked for, except any that an order of spins or orbitals brings, so the crystal may be unstable against one.", "Through its 6 O, Ru shares corners with 2 Ru (Ru–O–Ru 152°) and 4 P. Through its 4 O, P shares corners with 4 Ru.", "The crystal lies 7 meV per atom above another structure of this formula, one from our own calculations in space group C2/c too but with its atoms arranged differently. That structure has a formation energy of −1.666 eV per atom and 12.1 Å³ per atom, and is listed with 14 atoms in its primitive cell. On its own mesh of k-points, that structure's gap is 0.7 eV in r²SCAN (a full calculation may find another magnetic order, and a gap that differs by about 1 eV).", "Without a U, the gap in r²SCAN of a compound with moments on an open d shell can be several times too narrow."]}, "run_times": {"relaxation_and_ground_state": ["The learned potential PET-MAD, first guess at the structure, which DFT may not use (14 atoms): 15 s on 4 vCPUs (AMD EPYC).", "r²SCAN single point, 4 runs (14 atoms): from 11 s (180 k-points, light settings) to 20 s (63 k-points, spin-polarised) on 4 vCPUs (AMD EPYC), summing to 63 s.", "r²SCAN single point, 16 runs (spin-polarised): from 8 s (14 atoms, 192 k-points, light settings) to 23 s (56 atoms, 48 k-points, light settings) on 16 vCPUs (AMD EPYC), summing to 4.0 min.", "r²SCAN relaxation, 5 runs (spin-polarised): from 15 s (14 atoms, 100 k-points, 8 steps) to 29 s (28 atoms, 60 k-points, 8 steps) on 16 vCPUs (AMD EPYC), summing to 1.7 min.", "r²SCAN single point (28 atoms, 96 k-points, spin-polarised, light settings): 62 s on 16 vCPUs (AMD EPYC).", "r²SCAN single point, 2 runs (14 atoms, 64 k-points, spin-polarised): 12 s each on 4 vCPUs (AMD EPYC).", "r²SCAN single point, 2 runs (14 atoms, 576 k-points, spin-polarised): 18 to 19 s each on 16 vCPUs (AMD EPYC).", "r²SCAN relaxation, 2 runs (14 atoms, 243 k-points, spin-polarised, 7 steps): 20 to 25 s each on 16 vCPUs (AMD EPYC).", "r²SCAN single point with band energies, 2 runs (28 atoms, 120 k-points, spin-polarised): 13 s (bands at 5 k-points) and 33 s (bands at 121 k-points) on 16 vCPUs (AMD EPYC).", "Together these used 2.5 vCPU-hours."]}}